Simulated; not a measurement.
{"formula": "Na2TlReCl8", "space_group": "P2/m", "property": "effective masses", "method": {"name": "r²SCAN+rVV10 without spin–orbit coupling or phonons, as the bare bands' conductivity masses, averaged over each edge's carriers at 300 K", "program": "The DFT code and BoltzTraP2 26.3.1", "known_error": "We have no test on magnets, whose masses depend strongly on the functional."}, "notes": ["A carrier's mass is the harmonic mean over directions.", "The distance to the next band is the least at one k-point, among the states within 0.1 eV of the edge.", "Spin–orbit coupling on its heavy atoms can change the masses markedly.", "The moments are held in their order, which a real crystal may have lost at 300 K. Another order, even of nearly the same energy, can halve or double a heavy mass.", "Values are capped at 50 mₑ. A heavier mass is only rough, and the interpolation's noise can make it far too light.", "The remaining notes are on the crystal's structure and ground state.", "Without a U, the gap in r²SCAN+rVV10 of a compound with moments on an open d shell can be several times too narrow.", "The magnetic orders were compared without spin–orbit coupling, which is strong on Re, and can change which is lowest.", "r²SCAN+rVV10 can choose the wrong magnetic order, or give one to a crystal that really has none."], "caution": "Some of these results are doubtful; see the notes after them.", "values": {"electron_mass_mₑ": 0.47, "electron_masses_by_direction_mₑ": {"along [101]": 0.17, "along b": 1.4, "at 3° from [10−1]": "over 50"}, "electron_density_of_states_mass_mₑ": 1.8, "effective_density_of_conduction_states_at_300_K_per_cm3": 6.1e+19, "distance_to_the_next_conduction_band_of_its_spin_eV": 0.53, "hole_mass_mₑ": 0.29, "hole_masses_by_direction_mₑ": {"along [101]": 0.15, "along b": 0.27, "at 4° from [10−1]": "over 50"}, "hole_density_of_states_mass_mₑ": 1.1, "effective_density_of_valence_states_at_300_K_per_cm3": 3.1e+19, "distance_to_the_next_valence_band_of_its_spin_eV": 0.48}, "structure": {"cell": {"a": 5.905, "b": 8.301, "c": 6.285, "beta": 91.76}, "sites": [["Na", "2i", 0, 0.26, 0], ["Tl", "1g", 0.5, 0, 0.5], ["Re", "1h", 0.5, 0.5, 0.5], ["Cl", "2m", 0.2062, 0, 0.1708], ["Cl", "2n", 0.268, 0.5, 0.1866], ["Cl", "4o", 0.2745, 0.2964, 0.6445]], "relaxed_in": "r²SCAN+rVV10", "starting_structure": "a calculated one from the Alexandria database"}, "ground_state": {"method": "r²SCAN+rVV10", "program": "dft", "energy_above_hull_meV_per_atom": 78, "magnetic_order": "antiferromagnetic"}, "notes_on_the_results": {"notes": ["Electrons: 0.17 mₑ along [101], 1.42 along b and 80 at 3° from [10−1], with a harmonic mean of 0.47. Their density-of-states mass, with all bands and valleys, is 1.81 mₑ. At the edge's own wavevector, the next band of its spin lies 0.63 eV higher. Among the states within 0.1 eV of the edge, that vertical distance falls to about 0.53 eV.", "Holes: 0.15 mₑ along [101], 0.27 along b and 120 at 4° from [10−1], with a harmonic mean of 0.29. Their density-of-states mass, with all bands and valleys, is 1.14 mₑ. At the edge's own wavevector, the next band of its spin lies 0.58 eV lower. Among the states within 0.1 eV of the edge, that vertical distance falls to about 0.48 eV.", "The gap of these bands, 0.29 eV, is well under HSE06's, 0.85, so a light band's mass is probably too light.", "The magnetic cell is twice as large as the crystal's primitive cell. That folds the bands, so the next band can be the same one, brought from another wavevector."]}, "run_times": {"this_property": ["r²SCAN+rVV10 single point with band energies, 6 runs (24 atoms, 72 k-points, spin-polarised): from 16 s (bands at 32 k-points) to 60 s (bands at 265 k-points) on 16 vCPUs (AMD EPYC), summing to 4.3 min.", "BoltzTraP2, band interpolation and Boltzmann transport (24 atoms, 4 bands, 737 irreducible k-points): 11 s on 4 vCPUs (AMD EPYC).", "Together these used 70 vCPU-minutes."]}}